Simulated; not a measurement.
{"formula": "Bi2MgO6", "space_group": "P4_2/mnm", "property": "point defect", "of": {"defect": "O vacancy", "site": ["O", "4f", 0.3035, 0.3035, 0]}, "method": {"name": "HSE06 supercell at one k-point, with the atoms held where r²SCAN left them after a search in PBEsol, and corrected for its size", "program": "VASP 6.6.1, with our DFT code for the band gap and the permittivities, and pydefect 0.10.1 for the correction", "known_error": "Seven anion vacancies' levels were 0.5 eV from measured ones on average."}, "notes": ["The remaining notes are on the crystal's structure and ground state.", "The ground state's two gaps alone don't show whether spin–orbit coupling has inverted the bands."], "caution": "Some of these results are doubtful; see the notes after them.", "values": {"host_band_gap_eV": 1.04, "stable_charges": null, "transition_levels": [{"charges": "+2/+1", "above_valence_band_eV": null, "below_conduction_band_eV": null}, {"charges": "+1/0", "above_valence_band_eV": null, "below_conduction_band_eV": null}]}, "structure": {"cell": {"a": 4.843, "c": 9.762}, "sites": [["Bi", "4e", 0, 0, 0.333], ["Mg", "2a", 0, 0, 0], ["O", "4f", 0.3035, 0.3035, 0], ["O", "8j", 0.3075, 0.3075, 0.3344]], "relaxed_in": "r²SCAN", "starting_structure": "a calculated one from the Materials Project"}, "ground_state": {"method": "r²SCAN", "program": "our DFT code", "energy_above_hull_meV_per_atom": 14, "magnetic_order": "none"}, "notes_on_the_results": {"notes": ["Charges from +2 to 0 were calculated, in a supercell of 72 atoms whose images lie 9.7 Å apart. There, at one mean-value k-point, away from Γ, VASP relaxed six defect structures with PBEsol, and then, with r²SCAN, the best at each charge that the defect held. A relaxation stops, often at its first step in the second functional, once it is predicted to gain under 4 meV more in the first or 8 meV in the second, and that gain is counted. One that runs out of steps may have up to 50 meV left. The size correction (after Kumagai and Oba) uses a static permittivity of 12.0 to 16.0 by axis, from our DFT code's perturbation theory with r²SCAN. That functional gives this crystal a direct gap of only 0.10 eV, so the permittivity is a rough one, from a coarse k-mesh that avoids the points of high symmetry. Of two sites it is on the one that is lowest at a charge of +2, by 0.01 eV in PBEsol. Its other charges were started only there, and on another site its levels may differ.", "VASP then ran HSE06 on two of the defect's structures and on the perfect cell, with the atoms held. Those are the states that were stable in r²SCAN or might become so, and the hybrid hasn't tested any other charge. The valence-band top is the perfect cell's highest level, moved by r²SCAN's step from its k-point to the true top, and the gap of 1.0 eV is HSE06's by our DFT code. These values leave out spin–orbit coupling, which widens the ground state's gap by 0.04 eV.", "As the Fermi level rises through the gap, the defect's charge seems to go from +2 to +1, then 0. (+2/+1) isn't settled: at a charge of +1, not every starting structure settled in the search for a distortion that traps its electron. (+1/0) isn't settled: at a charge of +1, not every starting structure settled in the search for a distortion that traps its electron. It isn't known whether the defect can turn negative.", "Counting from the valence-band top, the study from r²SCAN's energies, in the same gap, has (+2/+1) not settled; (+1/0) not settled. Not all of that study's levels are settled.", "At a charge of +2, its nearest Mg (at first 2.08 Å away) moves about 0.2 Å outwards, and its 2 nearest Bi (at first 2.11 Å away) move about 0.25 Å outwards.", "These further numbers aren't settled. By HSE06's own states, at +2 and +1, (+2/+1) lies 0.17 eV inside the conduction band. The energy of so spread an electron depends on the cell. At its one k-point, the perfect crystal's lowest empty level lies 0.84 eV above the conduction-band bottom, and the electron gains up to 0.14 eV by exchange with itself.", "In r²SCAN the crystal's bands meet or nearly do, so its step to the valence-band top is rough.", "The remaining notes are on the crystal's structure and ground state.", "In r²SCAN, a gap as narrow as this crystal's is often half the real one, or less."]}, "run_times": {"this_property": ["Our DFT code, HSE06 single point (18 atoms, 64 k-points): 32 s on 16 vCPUs (AMD EPYC).", "Our DFT code, r²SCAN single point with band energies (18 atoms, 72 k-points, bands at 4 k-points): 19 s on 4 vCPUs (Intel Xeon).", "Our DFT code, r²SCAN DFPT permittivity and Born charges with their ground state (18 atoms, 75 k-points): 2.5 min on 16 vCPUs (AMD EPYC).", "Our DFT code, r²SCAN DFPT Γ-point phonons with their ground state (18 atoms, 75 k-points): 15 min on 16 vCPUs (AMD EPYC).", "pydefect, finite-size charge corrections, 8 runs: 2 to 3 s each on 4 vCPUs (AMD EPYC), summing to 18 s.", "Its runs, timed or not, include those on the perfect crystal, and the semilocal search for the defect's structures."]}}